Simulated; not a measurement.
{"formula": "SrTe3O8", "space_group": "P4_2/m", "property": "large polarons", "method": {"name": "r²SCAN, by Fröhlich's model and Feynman's solution of it, from the band masses, the Born charges and the vibrations at Γ", "program": "dft", "known_error": "In our tests on six simple semiconductors and halides, the electrons' coupling lay within 20% of the value that follows from measurements in five (listed by Devreese, arXiv:cond-mat/0004497) and was half of it in CuCl (whose measured phonon we took from memory), and holes, edges of d or f bands and compounds of Pb, Bi or Po weren't tested."}, "notes": ["Spin–orbit coupling is left out. Where an edge is made of the levels of Te, other than s levels, it can change that carrier's mass severalfold, and the other values change with the mass.", "Masses are in electron masses, at the polar phonons' energy from each band edge, and α is the Fröhlich coupling. The model leaves out short-range forces, which can trap a carrier whatever its α.", "The remaining notes are on the crystal's structure and ground state.", "The gap in r²SCAN is typically 20 to 30% too narrow, by our tests."], "values": {"electron_frohlich_coupling": 2.37, "electron_polaron_binding_meV": 142, "electron_polaron_mass_m_e": 1.1, "hole_frohlich_coupling": 3.27, "hole_polaron_binding_meV": 195, "hole_polaron_mass_m_e": null, "mean_longitudinal_polar_phonon_meV": 60}, "structure": {"cell": {"a": 6.87, "c": 6.776}, "sites": [["Sr", "2e", 0, 0, 0.25], ["Te", "2c", 0, 0.5, 0], ["Te", "4j", 0.436, 0.2169, 0], ["O", "4j", 0.119, 0.2453, 0], ["O", "4j", 0.3231, 0.9541, 0], ["O", "8k", 0.1852, 0.5901, 0.1947]], "relaxed_in": "r²SCAN", "starting_structure": "a measured one from the Crystallography Open Database"}, "ground_state": {"method": "r²SCAN", "program": "dft", "energy_above_hull_meV_per_atom": 0, "magnetic_order": "none"}, "notes_on_the_results": {"notes": ["ε∞ is 4.71 and ε₀ is 22.5, and 1/ε∞ − 1/ε₀, as a mean over directions, is 0.168. The longitudinal polar modes that screen most lie between 28 and 90 meV. One mean stands for them only roughly.", "Electrons, at R: the conductivity mass is 0.65, and α uses ⟨√m⟩² = 0.76. Summed over the polar modes, α is 2.37, and with a mean phonon of 58 meV the length √(ħ/2mω) is 9.3 Å. The polaron is bound by 142 meV, and its mass is 1.1. With the band's anisotropy, the coupling adds to the polaron's mass, to first order, as α = 2.80 would in a round band. By direction and band, the masses run from about 0.31 to 2.5 or more, so one mass stands for them only roughly.", "Holes, at Z: the conductivity mass is 1.1, and α uses ⟨√m⟩² = 1.4, over 2 bands. Summed over the polar modes, α is 3.27, and with a mean phonon of 57 meV the length √(ħ/2mω) is 6.9 Å. The polaron is bound by 195 meV, and its mass is 3.0. With the band's anisotropy, the coupling adds to the polaron's mass, to first order, as α = 4.90 would in a round band. The bands' mixing, which is left out, would make the polaron heavier. By direction and band, the masses run from about 0.36 to 12 or more, so one mass stands for them only roughly. The band is no ellipsoid, and by a rough estimate its warping could change the polaron's mass by over a fifth. So the polaron's mass counts as no value.", "Each band within 0.12 eV of an edge is calculated out to 0.4 Å⁻¹ from it, and interpolated smoothly between the calculated directions. The conductivity mass is from the carriers' mean squared speed in those bands, by Boltzmann's weights. Their kT is set to two fifths of the phonons' energy, so that a parabolic band's current would be carried at that energy.", "For the coupling and the range of masses, a band is taken as a parabola in each direction, which understates α and the polaron's mass where it flattens further out. Where it doesn't reach the phonons' energy, the parabola is fitted where it comes nearest to that, and is rough. In the coupling, a split-off band counts by its Boltzmann factor at 300 K, or is left out if it's over 0.04 eV away and flat in some direction. A polaron's mass is the conductivity mass times the factor that Feynman's whole solution gives for the ellipsoid that best fits its band."]}, "run_times": {"this_property": ["r²SCAN DFPT Γ-point phonons, permittivity and Born charges with their ground state (24 atoms, 36 k-points, further k-points of its own for the field's response): 92 s on 16 vCPUs (AMD EPYC).", "r²SCAN single point with band energies, 2 runs (24 atoms, 36 k-points): 14 s (bands at 49 k-points) and 18 s (bands at 91 k-points) on 16 vCPUs (AMD EPYC).", "r²SCAN single point with band energies, 2 runs (24 atoms, 36 k-points): 14 s (bands at 10 k-points) and 79 s (bands at 169 k-points) on 4 vCPUs.", "Together these used 39 vCPU-minutes."]}}